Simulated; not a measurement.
{"material": "A free film of rutile (P4₂/mnm) GeO2 with (110) faces, 8 layers of cations thick, at its crystal's own lattice, bare", "series": ["A free film of a compound in the phase rutile (P4₂/mnm) with (110) faces, 8 layers of cations thick, at its crystal's own lattice, bare. What changes is the compound.", "A free film of rutile (P4₂/mnm) GeO2 with (110) faces, at its crystal's own lattice, bare. What changes is the thickness."], "method": "Plane-wave PAW DFT in VASP 6.6.1, with static nuclei and a 600 eV cutoff, on a neutral periodic film of Ge16O32 with 14 Å of vacuum and a dipole correction. It was cut from the crystal's r²SCAN+rVV10 structure (indexed on a cell of 4.404, 4.404 and 2.875 Å at 90.0°, 90.0° and 90.0°), with a face of 2.875 × 6.228 Å at 90.0°. Energies are on a 3×3 k-mesh that is shifted off Γ. Levels are on a 6×4 one with Γ, which can miss a band's edge, and so are HSE06's energies, as differences from r²SCAN+rVV10's. One-shot HSE06 is HSE06's energy and levels on r²SCAN+rVV10's orbitals, without self-consistency. There is no vibrational energy, substrate or electrode. The learned potential PET-MAD, with an electrostatic term of ours, relaxed 144 arrangements of a face on 1 cut between the layers of cations, with the inside held, and then 10 whole films. With its steps, r²SCAN+rVV10 relaxed 1 structure. No larger cell was searched, and no other phase unless the film fell into it. Every atom was free, with no symmetry. The other functionals' values are single points on that structure and on its crystal's. By our own marks, a film keeps its phase if at most a twentieth of its middle layers' bonds break, as few are new, and as vectors they lie within 0.35 Å of the crystal's on average. A bond that moves by over 1.2 Å counts as broken.", "known_errors": ["r²SCAN+rVV10's bare surface energies, as means over Wulff shapes, against 17 measured on oxides, nearly all by calorimetry on powders: 28% off on average (our mark is 25%), and 7 are too large in size; the changes between them are 79% off (mark 50%), and 37 of 49 go the right way. This missed our marks. The measurements disagree too: monoclinic ZrO2 has 3.45 J/m² by its heat of solution (Radha et al., 2009), and 1.93 by that of adsorbing water (Drazin and Castro, 2015).", "r²SCAN+rVV10's shifts of the outer atoms, against 18 from diffraction on TiO2, Al2O3, MgO and ZnO: 64% off on average (our mark is 40%), and 12 are too large in size; 16 of 18 have the right sign. This missed our marks.", "The crystals' ionisation energies in HSE06, one-shot or self-consistent, against 9 from photoemission on oxides and GaN: 7% off on average (our mark is 10%), and 3 are too large in size; the changes between them are 71% off (mark 50%), and 24 of 27 go the right way. This missed our marks.", "A search with twice the effort, from another seed, found a lower form, by over 0.02 J/m², in 0 of 40 bare films that keep their phase. The largest gain was 0.00 J/m², or 0% of their mean surface energy.", "The records give the forms so found, but a film with no such start may have missed as much.", "In PBEsol, Quantum ESPRESSO's energies for each area differ from VASP's by 1.1% on average, in 82 of our bare films.", "On average over the 15 of our bare GeO2 films that had both, one-shot HSE06 differs from self-consistent HSE06 by 0.5% in the energy for each area, +0.01 eV (+0.1%) in the ionisation energy and -0.02 eV (-0.6%) in the gap."], "thickness_at_the_crystal's_density_nm": 2.49, "r²SCAN+rVV10_phase": "Of the 54 bonds that its middle has as cut, it has broken 0, and it has made 0 new. As vectors they lie 0.02 Å from the crystal's. The coordination there is 6.0. So it keeps its phase.", "energies": {"about": "The film's energy over that of its crystal, for the area of its two faces, so it's their mean.", "surface_energy_J_per_m2": {"r²SCAN+rVV10": 1.457, "r²SCAN": 1.19, "PBEsol": 1.033, "LDA": 1.303, "one-shot HSE06": 1.061, "spread_as_percent_of_the_main_value": 29}, "the_compound's_usual_phase": "rutile (P4₂/mnm)", "the_film's_energy_over_that_phase's_crystal_meV_per_cation": {"r²SCAN+rVV10": 203.5, "r²SCAN": 166.3, "PBEsol": 144.3, "LDA": 182.0, "one-shot HSE06": 148.2}}, "r²SCAN+rVV10_stress": {"about": "The film's stress beyond its crystal's, as the mean of its two faces. It's positive where a face would shrink, and x is along the cell's first axis.", "surface_stress_N_per_m": {"xx": 4.38, "yy": -1.73, "xy": 0.0}}, "levels_eV": {"the_top's_vacuum_over_the_bottom's": {"r²SCAN+rVV10": 0.0, "r²SCAN": 0.0, "PBEsol": 0.0, "LDA": 0.0}, "about_the_edges": "Against the vacuum beside each face. The film's own edges are its last filled and first empty levels, wherever in the film they lie. The crystal's edges are those of the bulk, placed by the mean potential at the middle layers' cations, so they leave out surface states and confinement.", "the_film's_own_edges": {"r²SCAN+rVV10": {"top": {"ionisation_energy": 8.2, "electron_affinity": 6.04}, "bottom": {"ionisation_energy": 8.2, "electron_affinity": 6.04}, "gap": 2.16}, "one-shot HSE06": {"top": {"ionisation_energy": 9.08, "electron_affinity": 5.73}, "bottom": {"ionisation_energy": 9.08, "electron_affinity": 5.73}, "gap": 3.35}}, "the_crystal's_edges": {"r²SCAN+rVV10": {"top": {"ionisation_energy": 8.48, "electron_affinity": 6.01}, "bottom": {"ionisation_energy": 8.48, "electron_affinity": 6.01}, "gap": 2.46}, "one-shot HSE06": {"top": {"ionisation_energy": 9.37, "electron_affinity": 5.69}, "bottom": {"ionisation_energy": 9.37, "electron_affinity": 5.69}, "gap": 3.68}}}, "r²SCAN+rVV10_structure": {"about": "Coordinations are Hoppe's effective ones, with their weighted bond lengths. An anion's charge is Bader's, with its hydrogens'. A face's anions are those down to 1.2 Å under its outer layer of cations.", "space_group_within_0.05_A": "Pmma", "its_cut_leaves_two_like_faces": true, "the_crystal": {"coordination": 6.0, "bond_A": 1.887, "bader_charge_e": 2.6, "anions": ["4 O on 3 cations at 1.89 Å, -1.30 e"]}, "layers_of_cations_from_the_top": {"coordination": [5.3, 6.0, 6.0, 6.0, 6.0, 6.0, 6.0, 5.3], "bond_A": [1.871, 1.887, 1.887, 1.887, 1.887, 1.887, 1.887, 1.871], "bader_charge_e": [2.51, 2.59, 2.59, 2.59, 2.59, 2.59, 2.59, 2.51]}, "spacings_between_them_A": [3.138, 3.123, 3.11, 3.116, 3.11, 3.123, 3.138], "their_changes_from_the_crystal's_percent": [0.8, 0.3, -0.1, 0.1, -0.1, 0.3, 0.8], "each_face's_anions_and_any_foreign_ones_inside": {"top": ["1 O on 2 cations at 1.79 Å, -1.21 e", "3 O on 3 cations at 1.91 Å, -1.26 e"], "bottom": ["1 O on 2 cations at 1.79 Å, -1.21 e", "3 O on 3 cations at 1.91 Å, -1.27 e"]}, "cell_A": [[2.875, 0.0, 0.0], [0.0, 6.228, 0.0], [0.0, 0.0, 38.4]], "fractional_positions": {"O": "0.0016 0.9991 0.8171; 0.5015 0.6848 0.7875; 0.5015 0.3134 0.7874; 0.0015 0.9989 0.7534; 0.0015 0.4992 0.7332; 0.5014 0.1959 0.7030; 0.5014 0.8026 0.7029; 0.0014 0.4991 0.6704; 0.0012 0.9996 0.6540; 0.5012 0.6934 0.6214; 0.5012 0.3058 0.6214; 0.0012 0.9995 0.5907; 0.0011 0.4999 0.5715; 0.5011 0.1942 0.5407; 0.5011 0.8054 0.5407; 0.0011 0.4997 0.5086; 0.0011 0.9999 0.4914; 0.5010 0.6942 0.4593; 0.5010 0.3054 0.4593; 0.0010 0.9998 0.4285; 0.0010 0.5001 0.4093; 0.5009 0.1939 0.3786; 0.5009 0.8062 0.3786; 0.0010 0.5001 0.3460; 0.0010 0.0002 0.3296; 0.5010 0.6968 0.2971; 0.5010 0.3035 0.2971; 0.0011 0.0002 0.2668; 0.0011 0.5002 0.2466; 0.5012 0.1859 0.2126; 0.5012 0.8144 0.2125; 0.0014 0.5002 0.1829", "Ge": "0.5016 0.9992 0.7892; 0.0015 0.4992 0.7800; 0.0013 0.9993 0.7050; 0.5014 0.4993 0.7008; 0.5012 0.9997 0.6226; 0.0011 0.4996 0.6206; 0.0010 0.9998 0.5412; 0.5011 0.4999 0.5400; 0.5010 0.9998 0.4600; 0.0010 0.4998 0.4588; 0.0009 0.0000 0.3794; 0.5009 0.5001 0.3774; 0.5010 0.0002 0.2992; 0.0010 0.5002 0.2950; 0.0012 0.0001 0.2200; 0.5013 0.5001 0.2108"}}, "run_times": ["a crystal's r²SCAN+rVV10 relaxation in VASP, with steps from PET-MAD (6 atoms): 347 s on 16 vCPUs (AMD EPYC).", "a search of the faces with the learned potential PET-MAD, 2 runs (48 atoms): 94 to 137 s each on 16 vCPUs (AMD EPYC).", "a film's r²SCAN+rVV10 relaxation in VASP, with steps from PET-MAD, 2 runs (48 atoms): 1,852 to 2,198 s each on 32 vCPUs (AMD EPYC).", "a film's single points in VASP, in r²SCAN+rVV10, r²SCAN, PBEsol and the LDA, with Bader's charges by critic2 (48 atoms): 992 s on 32 vCPUs (AMD EPYC).", "a film's one-shot HSE06 single point in VASP, after one in r²SCAN+rVV10 (48 atoms): 2,853 s on 32 vCPUs (AMD EPYC).", "a crystal's single points in VASP, in r²SCAN+rVV10, r²SCAN, PBEsol and the LDA, with Bader's charges by critic2 (6 atoms): 170 s on 8 vCPUs (Intel Xeon).", "a crystal's one-shot HSE06 single point in VASP, after one in r²SCAN+rVV10, 2 runs (6 atoms): 287 to 464 s each on 16 vCPUs (AMD EPYC, Intel Xeon).", "a crystal's single points in VASP, in r²SCAN+rVV10, r²SCAN, PBEsol and the LDA, with Bader's charges by critic2 (6 atoms): 267 s on 16 vCPUs (AMD EPYC)."]}